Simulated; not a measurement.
{"fragment": "Al(N(CH3)2)3", "formula": "AlC6H18N3", "covered_by": "hfac*, 4 in the cell, or 2.2 a nm²", "abbreviations": {"hfac": "hexafluoroacetylacetonate, C5HO2F6"}, "face": "θ-CuAl₂(001)", "about": "Part of a network of reactions for the thermal atomic layer deposition of CuAl2 on itself. The slab was cut from the crystal at rev-vdW-DF2's lattice (a = 6.044, c = 4.870 Å), and is 7.1 Å thick, with its lowest 55% of atoms held and Al outermost. In rev-vdW-DF2 it had the lowest surface energy of 29 endings of 9 low-index faces that aren't polar, each in its smallest cell, at chemical potentials midway between those of the film's equilibria with its two neighbouring solids. In rev-vdW-DF2's tests of this slab with Cl, CO and an adatom, a finer k-mesh than the energies' moved an energy of adsorption by up to 0.07 eV (5.8%), a wider cell (where the site was the same) by 0.02 eV (1.8%), and more held layers by 0.10 eV (8.0%), where the percentages are of those energies' mean size. The film is taken to be this form of the crystal, though it may grow in another, or be amorphous.", "method": "Plane-wave PAW DFT in our DFT code. rev-vdW-DF2 made the structures and vibrations, from starts that learned potentials proposed, and r²SCAN+rVV10, optB88-vdW and RPBE are single points on those structures. optB88-vdW is close kin to rev-vdW-DF2, so their agreement shows little. RPBE has no dispersion, so it binds large fragments too weakly, to the slab and to each other. A star marks what is adsorbed. Energies are electronic, with no zero-point energy unless they say so. PET-MAD ran with D3 dispersion. The slab is Al80Cu30, with its lowest 60 atoms held, in a cell of 1.83 nm² by 32.5 Å, with a dipole correction. Its k-mesh is 2×2 shifted for structures and 3×3 for energies, which are extrapolated from a Gaussian smearing of 0.2 eV. Each energy had a search for lower electronic states. rev-vdW-DF2's also tested for a magnet, and the other methods have spin only where it found one. In a bond or a structure the slab's atoms are marked (s) and the layer's (l), and z is from the slab's highest atom under the layer alone. Atoms count as bonded within 1.22 times the sum of their covalent radii plus 0.1 Å, and hollows of different stacking aren't told apart. Wavenumbers are with the slab held still, so by the reduced mass the stretch of a bond to one of its atoms is too low, by up to about half where that atom is much the lighter. The layer is held still too, so the stretch of a heavy atom's bond to one of its light atoms can be several times too low. The layer's copies are spectators, and whatever the equation names is added to them. Every structure has that same count, which stay whole on the slab but are arranged anew, and its energy is taken against the layer alone, as its own search arranged it, which needn't be the lowest way. What is added can squeeze the spectators into the rest of a small cell, which can cost more than on a wide face at this coverage. Only a metal atom that is added, bare or in a complex, may bond to spectators, and not if one of its ligands is their like. Any other bond to one counts as another species, and so as another step. Whether such a layer would form, or last at a process's temperature, isn't tested here.", "the_layer_alone_in_rev-vdW-DF2": {"copies_by_their_bonds": {"C to 1 Al; O to 1 Al; O to 2 Al": 2, "C to 1 Al; O to 2 Al (×2)": 2}}, "known_errors": ["Against 9 binding energies of H, O and small molecules on Ru, Rh and Ir, derived from measurements, the mean absolute error was 0.33 eV (29% of the mean size) in rev-vdW-DF2, 0.49 (43%) in r²SCAN+rVV10, 0.33 (29%) in optB88-vdW and 0.29 (25%) in RPBE. In rev-vdW-DF2, all of them were too strong. RPBE's error is mostly that of NH₃ and two alkanes, which it binds too weakly or not at all. In rev-vdW-DF2, 7 differences between them of over 0.2 eV (0.61 on average) were 25% off, and 100% had the right sign. So rev-vdW-DF2 missed our pass mark (0.2 eV and 25%, with differences under 50% off and 85% right in sign). Trends between faces are barely tested. No measured case had a halogen, a precursor or a large ligand, or was on Mo or a compound.", "In all 26 whole reactions that were checked against tabulated enthalpies (of metal halides, carbonyls and RuO₄), all four methods put the way from the gaseous precursor to the film too far uphill, by a mean 1.6 to 1.9 eV a molecule (47% to 57% of the mean size). Their spread doesn't show this error, and how it's shared among the steps is unknown.", "That check is of clean faces. Among spectators only two values were checked, water's binding among O on Ru and CO's barrier to burning among O on Rh (with 0.44 of a layer, against the measured 0.5), and the mean absolute error was 0.18 eV (20% of the mean size) in rev-vdW-DF2, 0.33 (37%) in r²SCAN+rVV10, 0.18 (21%) in optB88-vdW and 0.27 (30%) in RPBE. These are too few for a pass.", "A lower arrangement may exist. A fragment that is no step's reactant has seldom had such a start.", "Of 161 random states and tops on covered faces, a search twice as long from another seed found one lower by over 0.1 eV for 29 (18%), by 1.12 eV at most, and only a higher one for 25. It found one for 1 of the 2 that had none.", "In 14 random cases with no spin in the narrower cells, VASP's r²SCAN+rVV10 gave the saddles' heights over their two ends within 0.008 eV of this program's on average (1.0% of their mean size), and 0.04 eV at worst."], "search": "The learned potential PET-MAD relaxed 112 starts, and then 96 changes to the lowest. The starts brought the free molecule down onto the layer or into a hole in it, or took its poses from the clean face, so a lower form may lie behind a barrier. Some were set aside, as a spectator broke up (10 starts); one of the slab's atoms left its site (4 starts); it bonded to a spectator (1 start). Another learned potential relaxed the lowest again. DFT relaxed 6 of the proposed structures.", "reaction": "Al(N(CH3)2)3(g) → Al(N(CH3)2)3*", "its_energy_eV": {"covered": {"rev-vdW-DF2": -1.33, "r²SCAN+rVV10": -1.77, "optB88-vdW": -1.72, "RPBE": 1.63, "range": "3.40 eV, 211% of their mean size (0.44 eV without RPBE)", "signs": "differ, but only by RPBE's"}, "clean": {"rev-vdW-DF2": -2.69, "r²SCAN+rVV10": -2.92, "optB88-vdW": -2.8, "RPBE": -1.07}}, "rise_from_the_clean_face_eV": {"rev-vdW-DF2": 1.36, "r²SCAN+rVV10": 1.15, "optB88-vdW": 1.07, "RPBE": 2.7, "range": "1.63 eV, 104% of their mean size (0.29 eV without RPBE)", "signs": "agree"}, "in_rev-vdW-DF2": {"bonded": "N to 1 Al (×2); Al to a spectator's O", "bonded_on_the_clean_face": "Al to 3 Al; N to 1 Al (×2)", "bonds_to_the_slab_Å": {"N6–Al(s)": [2.1], "N24–Al(s)": [2.05]}, "own_bonds_Å": {"Al1–N6": 1.98, "C2–N6": 1.5, "N6–C7": 1.49, "Al1–N15": 1.8, "C11–N15": 1.46, "N15–C16": 1.45, "Al1–N24": 1.94, "C20–N24": 1.5, "N24–C25": 1.48}, "bader_charge_e": -0.0, "bader_charges_e": {"Al1": 2.45, "C2": 0.26, "N6": -1.46, "C7": 0.24, "C11": 0.34, "N15": -1.4, "C16": 0.36, "C20": 0.24, "N24": -1.5, "C25": 0.28}, "work_function_eV": {"the_layer_alone": 4.97, "with_it": 4.54}, "to_the_nearest_spectators_Å": ["Al1–O(l) 1.84", "H28–F(l) 2.27", "H23–C(l) 2.46"], "structure_Å": "Al1 0.00 0.00 2.73; C2 2.83 -0.32 2.81; H3 2.75 -1.37 2.51; H4 3.83 0.05 2.55; H5 2.72 -0.25 3.90; N6 1.80 0.52 2.11; C7 1.97 1.87 2.70; H8 1.63 1.88 3.76; H9 1.41 2.63 2.13; H10 3.04 2.16 2.69; C11 0.70 -1.28 5.18; H12 -0.03 -1.89 5.75; H13 1.48 -0.95 5.90; H14 1.18 -1.96 4.46; N15 0.06 -0.15 4.53; C16 -0.63 0.65 5.53; H17 0.06 0.98 6.32; H18 -1.44 0.07 6.03; H19 -1.09 1.55 5.10; C20 -2.77 0.45 2.62; H21 -2.91 -0.58 2.30; H22 -2.75 0.49 3.72; H23 -3.62 1.05 2.27; N24 -1.50 1.02 2.04; C25 -1.45 2.44 2.47; H26 -1.42 2.52 3.56; H27 -0.57 2.94 2.05; H28 -2.35 2.97 2.13; Al(s) 2.46 0.71 0.13; Al(s) -1.75 0.73 0.03; O(l) -0.47 -1.55 1.86; F(l) -2.85 5.18 2.30; C(l) -5.58 2.45 2.78"}, "notes": ["Al(N(CH3)2)3* is bound differently on the clean face (Al to 3 Al; N to 1 Al (×2)), so the two faces' values are of unlike states."], "notes_on_the_results": {"doubts": ["Al(N(CH3)2)3*, with the layer, moves an atom of the slab by about 0.81 Å, so it doesn't simply lie on the face as that was cut."]}, "run_times": ["a search for a fragment's layers with the learned potential PET-MAD (208 atoms): 3,384 s on 16 vCPUs (AMD EPYC).", "anneals by molecular dynamics, and relaxations with a learned potential, and not DFT (166 atoms): 98 s on one shared H100.", "relaxations with a learned potential, and not DFT, 2 runs (166 to 194 atoms): 2 s each on one shared H100.", "rev-vdW-DF2 relaxation of a slab in our DFT code, 11 runs (166 to 194 atoms): 114 to 626 s each on 16 vCPUs (AMD EPYC, Intel Xeon).", "rev-vdW-DF2 single point on a slab in our DFT code, with a search for lower electronic states, 2 runs (166 atoms): 55 to 302 s each on 16 vCPUs (AMD EPYC).", "a search for a fragment's poses with the learned potential PET-MAD (138 atoms): 2,027 s on 16 vCPUs (AMD EPYC).", "a search for a fragment's poses among spectators with the learned potential PET-MAD (194 atoms): 2,315 s on 16 vCPUs (AMD EPYC).", "a run of our DFT code that needed more memory, 2 runs (166 to 194 atoms): 400 to 668 s each on 16 vCPUs (Intel Xeon).", "rev-vdW-DF2 single point on a slab in our DFT code, with a search for lower electronic states, 2 runs (166 to 194 atoms): 224 to 752 s each on 32 vCPUs (AMD EPYC, Intel Xeon).", "r²SCAN+rVV10 single point on a slab in our DFT code, with a search for lower electronic states, 2 runs (166 to 194 atoms): 331 to 542 s each on 16 vCPUs (AMD EPYC).", "optB88-vdW single point on a slab in our DFT code, with a search for lower electronic states, 2 runs (166 to 194 atoms): 163 to 257 s each on 16 vCPUs (Intel Xeon).", "RPBE single point on a slab in our DFT code, with a search for lower electronic states, 2 runs (166 to 194 atoms): 111 to 126 s each on 16 vCPUs (AMD EPYC).", "rev-vdW-DF2 force constants of an adsorbate by finite differences in our DFT code, 5 runs (194 atoms): 1,348 to 5,446 s each on 16 vCPUs (AMD EPYC, Intel Xeon)."]}